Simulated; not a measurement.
{"formula": "ThOS", "space_group": "P4/nmm", "property": "the band gap in the modified Becke–Johnson potential, a semilocal stand-in for a hybrid", "method": {"name": "the mBJ potential, starting from the crystal as relaxed in r²SCAN", "program": "VASP 6.6.1", "run_in": "mBJ", "in_general": "Tran and Blaha's potential (2009) is made for gaps. It is self-consistent on the ground state's structure and magnetic order, without spin–orbit coupling. In our tests against measured gaps, it erred by 0.2 eV without bias for 29 common s–p semiconductors, where r²SCAN was 0.55 too low. mBJ averaged 0.7 too low for wide-gap insulators, 0.4 for empty d shells and 1.3 for copper(I). Open d shells can be far off. VASP gives the potential and its levels, and our own scripts find the band edges.", "caveats": ["The authors of mBJ fitted its two parameters to the measured band gaps of 23 solids, and this crystal may have been among them."]}, "values": {"band_gap_in_mBJ_in_eV": 1.91, "excess_of_the_least_direct_gap_over_the_band_gap_in_mBJ_in_eV": 0}, "structure": {"origin_choice": 2, "cell": {"a": 3.977, "c": 6.772}, "sites": [["Th", "2c", 0.25, 0.25, 0.1995], ["O", "2a", 0.75, 0.25, 0], ["S", "2c", 0.25, 0.25, 0.6393]], "relaxed_in": "r²SCAN", "starting_structure": "a measured one from the Crystallography Open Database"}, "notes_on_the_results": {"notes": ["Band gap in mBJ, by VASP, on the structure that r²SCAN gave: 1.91 eV, direct, at Γ.", "The potential's strength c, which follows from the cell's mean of |∇ρ|/ρ, is 1.27. Becke and Johnson's own potential has c = 1.", "Band gap in r²SCAN itself, by our DFT code in the ground state: 1.53 eV, direct, at Γ."]}, "run_times": {"this_calculation": ["VASP, mBJ ground state and band-edge search (6 atoms, 96 k-points): 5.1 min on 16 vCPUs (AMD EPYC)."]}}